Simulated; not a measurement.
{"formula": "Zn2InGa", "space_group": "Cmcm", "property": "optical response and colour of a metal", "method": {"name": "r²SCAN", "program": "dft", "known_error": "In our tests on 21 metals, its reflectance near 633 nm missed the measured one by 4 percentage points in the median, but by 19 to 28 in copper, TiN and AuAl₂, and in an earlier test by 38 in VN."}, "notes": ["The spectrum is that of independent particles, without local fields or spin–orbit coupling. The free electrons' damping isn't calculated, but taken as 0.1 eV. The transitions between bands are smeared by 0.1 eV, and their lifetimes, which would smooth peaks and dips, are left out.", "A reflectance is a flat surface's at normal incidence, and the colour is that of its mirror reflection in daylight. They and ε are means over polarisations. The film is free-standing and has that mean ε, and the sunlight is AM1.5G. The sphere is far smaller than the wavelength, and a value for a range is a mean over photon energy.", "The lowest plasmon is taken as the first energy at which ε₁ rises through zero with an ε₂ under 2, or under 5 if that zero is sharp. The strongest peak of energy loss can lie far higher. Over 8 eV ε₁ often grazes zero, so the plasmon can be many eV wide, and another zero could have counted. Its energy hasn't been tested against measurement."], "values": {"unscreened_plasma_energy_of_free_electrons_eV": 8.87, "least_unscreened_plasma_energy_over_polarisations_eV": 7.64, "polarisation_of_plasmon_and_onset": "along b", "lowest_plasmon_eV": 12.08, "interband_onset_eV": null, "reflectance_percent": {"450 nm": 87, "550 nm": 86, "633 nm": 85, "650 nm": 85}, "permittivity_at_633_nm": {"ε1": -42, "ε2": 29}, "interband_ε2": {"0.5 eV": 142, "0.75 eV": 101, "1 eV": 62, "1.25 eV": 43, "1.5 eV": 43, "2 eV": 26, "3 eV": 7.6, "5 eV": 1.4}, "plasmonic_quality_−ε1/ε2_at_633_nm": 1.4, "colour_CIELAB": {"L*": 94, "a*": 0, "b*": -1, "C*": 1}, "sunlight_absorbed_by_an_opaque_piece_percent": 14, "daylight_through_a_10_nm_film_percent": 10, "width_of_hyperbolic_range_eV": 0.0, "absorption_of_a_small_sphere_in_water_um2_per_um3": {"400 to 700 nm": 4.2, "700 to 1350 nm": 1.4}, "mean_interband_ε2_from_800_to_2500_nm": 73}, "structure": {"cell": {"a": 4.106, "b": 10.376, "c": 6.945}, "sites": [["Zn", "8f", 0, 0.1264, 0.0591], ["In", "4c", 0, 0.4507, 0.25], ["Ga", "4c", 0, 0.7392, 0.25]], "relaxed_in": "r²SCAN", "starting_structure": "a calculated one from the Alexandria database"}, "ground_state": {"method": "r²SCAN", "program": "dft", "energy_above_hull_meV_per_atom": 92, "magnetic_order": "none"}, "notes_on_the_results": {"notes": ["The free electrons' plasma energy is 8.87 eV (9.2 along a, 9.7 along b and 7.6 along c). The plasmon is given for light polarised along b, where the crystal conducts best. With the transitions between bands, the lowest plasmon lies at 12.08 eV, where that polarisation's ε₁ rises through zero and ε₂, with the free electrons' part, is 0.35.", "For light polarised along b, the ε₂ of the transitions between bands is already over 1 at 0.3 eV, the lowest energy that is looked at, so no onset is given. A clear window, in which it stays under 1 just above the plasmon, is looked for only where the plasmon lies under 5 eV.", "At 633 nm, depending on the polarisation, it reflects 84% along a, 91% along b and 81% along c, a contrast of 9 points by the unrounded values.", "The absorption of a small sphere of it in water has no strong, clear peak between 0.5 and 5 eV, but rises to 56 μm² per μm³ by 5 eV. The sphere's plasmon needs ε₁ near −3.5 and a small ε₂."]}, "run_times": {"this_property": ["r²SCAN single point with independent-particle optics (8 atoms, 480 k-points, 240-point k-mesh for the optics, 96 bands, k·p interpolation between the k-points): 96 s on 4 vCPUs (AMD EPYC)."]}}